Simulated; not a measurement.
{"formula": "Ca2YNbO6", "space_group": "Pc", "property": "relaxed structure and formation energy", "method": {"name": "r²SCAN", "program": "dft", "known_error": "On oxides and halides in our tests, it missed measured formation enthalpies by 0.07 eV per atom and volumes by 1% on average. Its competing phases and elements may have used any of our builds. Put on one zero, their energies agreed within 0.13 meV per atom in nine of ten, but about one magnetic run in fifty ended in another state."}, "notes": ["A learned potential took the relaxation's first steps, and DFT finished it. No distortion of lower symmetry was looked for, except any that an order of spins or orbitals brings, so the crystal may be unstable against one.", "The hull is built from a list of measured and predicted phases of these elements, in the same method. Most of those were relaxed by a learned potential and then loosely by DFT, which in a few left the potential's cell as it was.", "In our tests the cohesive energies of 22 transition metals missed by 0.4 eV per atom on average, and a compound carries its elements' errors in proportion.", "A label such as Ca1 counts that element's sites, in the structure's order.", "The formation energy is relative to fcc Ca, hcp Y (ferromagnetic in r²SCAN, unlike the real metal; the moments lower that metal by about 40 meV per Y atom), bcc Nb and O₂ molecules.", "In a wide-gap oxide of Ti, V, Nb, Ta, Mo or W, the gap in r²SCAN is typically 0 to 15% below the measured edge of absorption, by our tests."], "values": {"formation_energy_eV_per_atom": -3.379, "energy_above_hull_meV_per_atom": 21, "cohesive_energy_eV_per_atom": 6.56, "band_gap_eV": 4.29, "gap_is_direct": false, "least_direct_gap_eV": 4.41, "density_g_per_cm3": 4.56, "volume_Å3_per_atom": 13.04, "magnetic_order": "none", "dimensions_of_bonding": 3, "is_polar": true, "nearest_neighbours_Å": {"Nb–O": 1.97, "Y–O": 2.2, "Ca–O": 2.24}, "neighbours": {"Ca1": "8 O at 2.33 to 2.92 Å [1 more O at 3.40 Å]", "Ca2": "6 O at 2.24 to 2.36 Å [CaO₆ octahedron, angles 79 to 101°]", "Y": "7 O (6 at 2.20 to 2.55 and 1 at 2.93 Å) [1 more O at 3.23 Å]", "Nb": "6 O at 1.97 to 2.04 Å [NbO₆ octahedron, angles 84 to 96°]", "O1, O5 and O6": "1 Nb at 1.97 to 2.04 Å, 2 Ca at 2.32 to 2.37 Å and 1 Y at 2.20 to 2.40 Å", "O2 and O4": "1 Nb at 1.99 to 2.02 Å, 1 Y at 2.23 to 2.26 Å and 3 Ca (1 at 2.24 to 2.32 and 2 at 2.62 to 2.92 Å)", "O3": "1 Nb at 1.97 Å, 2 Ca at 2.29 and 2.35 Å and 2 Y at 2.55 and 2.93 Å"}, "shortest_distances_of_other_pairs_Å": {"Ca–Y": 3.21, "Ca–Nb": 3.26, "Ca–Ca": 3.28, "Y–Nb": 3.33}, "lowest_mixture_of_other_formulas": [{"formula": "Ca4Nb2O9", "space_group": "P2_1/c", "share_of_atoms": 0.75, "formation_energy_eV_per_atom": -3.243, "structure_is_from": "the Materials Project"}, {"formula": "Y2O3", "space_group": "Ia-3", "share_of_atoms": 0.25, "formation_energy_eV_per_atom": -3.871, "structure_is_from": "the Materials Project"}], "energy_above_that_mixture_meV_per_atom": 21}, "structure": {"cell": {"a": 5.54, "b": 5.837, "c": 9.735, "beta": 124.07}, "sites": [["Ca", "2a", 0, 0.1966, 0], ["Ca", "2a", 0.2326, 0.2496, 0.7476], ["Y", "2a", 0.4554, 0.3074, 0.4831], ["Nb", "2a", 0.7357, 0.2421, 0.2506], ["O", "2a", 0.0032, 0.4867, 0.8366], ["O", "2a", 0.0937, 0.067, 0.3165], ["O", "2a", 0.3945, 0.4101, 0.2111], ["O", "2a", 0.515, 0.0568, 0.6774], ["O", "2a", 0.6236, 0.3193, 0.0247], ["O", "2a", 0.8294, 0.1813, 0.4822]], "relaxed_in": "r²SCAN", "before_relaxation": {"source": "a guess, made by putting other elements into another crystal's structure, and relaxing or resizing it with learned potentials", "space_group": "Pc", "cell": {"a": 5.535, "b": 5.828, "c": 9.751, "beta": 124.17}, "sites": [["Ca", "2a", 0, 0.1957, 0], ["Ca", "2a", 0.2319, 0.2484, 0.7489], ["Y", "2a", 0.4545, 0.3091, 0.4862], ["Nb", "2a", 0.734, 0.2423, 0.2508], ["O", "2a", 0.0023, 0.4858, 0.8367], ["O", "2a", 0.0933, 0.0671, 0.3188], ["O", "2a", 0.3939, 0.4148, 0.2088], ["O", "2a", 0.5127, 0.0559, 0.6777], ["O", "2a", 0.6248, 0.3187, 0.0255], ["O", "2a", 0.826, 0.1815, 0.4821]]}}, "notes_on_the_results": {"notes": ["Through its 8 O, Ca1 shares faces with 1 Ca and 1 Nb, edges with 2 Ca, 3 Y and 2 Nb, and corners with 5 Ca, 3 Y and 1 Nb. Through its 6 O, Ca2 shares faces with 1 Ca and 1 Y, edges with 2 Ca and 1 Y, and corners with 1 Ca (Ca–O–Ca 110°), 2 Y and 6 Nb. Through its 7 O, Y shares a face with 1 Ca, edges with 4 Ca and 3 Nb, and corners with 5 Ca, 2 Y and 1 Nb. Through its 6 O, Nb shares a face with 1 Ca, edges with 2 Ca and 3 Y, and corners with 7 Ca and 1 Y.", "Another structure of this formula, one from the Materials Project in space group P2_1/c, lies 11 meV per atom below the crystal. That structure has a formation energy of −3.391 eV per atom and 13.1 Å³ per atom, and is listed with 20 atoms in its primitive cell. On its own mesh of k-points, that structure's gap is 4.0 eV in r²SCAN.", "The relaxed crystal is itself among the listed phases, one built by analogy with a form of Ca₂NdNbO₆.", "No moments survive from a start with parallel spins.", "The band gap is indirect, from the zone-boundary point k = (0.5, 0, 0) to a point near k = (0.46, 0.5, −0.54). The least direct gap lies at Γ. Here k is in the reciprocal axes of the conventional cell."]}, "run_times": {"relaxation_and_ground_state": ["The learned potential PET-MAD, first guess at the structure, which DFT may not use (20 atoms): 10 s on 4 vCPUs (AMD EPYC).", "r²SCAN single point (20 atoms, 36 k-points, spin-polarised): 29 s on 4 vCPUs (AMD EPYC).", "r²SCAN single point (20 atoms, 150 k-points): 15 s on 16 vCPUs (AMD EPYC).", "r²SCAN relaxation (20 atoms, 36 k-points, 5 steps): 13 s on 16 vCPUs (AMD EPYC).", "r²SCAN single point with band energies, 2 runs (20 atoms, 36 k-points): 14 s (bands at 49 k-points) and 20 s (bands at 98 k-points) on 16 vCPUs (AMD EPYC).", "r²SCAN single point with band energies (20 atoms, 36 k-points, bands at 10 k-points): 18 s on 4 vCPUs (AMD EPYC).", "Together these used 20 vCPU-minutes."]}}